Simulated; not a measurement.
{"formula": "C12H10CdN2O8", "space_group": "P2/c", "property": "point defect", "of": {"defect": "C vacancy", "site": ["C", "4g", 0.4377, 0.2908, 0.5297]}, "method": {"name": "r²SCAN+rVV10 supercell at one k-point, searched from several starting structures in PBEsol, corrected for its size, and set against HSE06's band edges", "program": "VASP 6.6.1, with our DFT code for the band edges and the permittivity, and pydefect 0.10.1 for the correction"}, "notes": ["Charges from +2 to −2 were calculated, in a supercell of 132 atoms whose images lie 11.0 Å apart. There, at one mean-value k-point, away from Γ, VASP relaxed 13 defect structures with PBEsol, and then, with r²SCAN+rVV10, the best at each charge that the defect held. A relaxation stops, often at its first step in the second functional, once it is predicted to gain under 4 meV more in the first or 8 meV in the second, and that gain is counted. One that runs out of steps may have up to 50 meV left. The size correction (after Kumagai and Oba) uses a static permittivity of 4.0 to 4.6 by axis. Of the six sites that C has, only three were calculated.", "The remaining notes are on the crystal's structure and ground state.", "The gap in r²SCAN+rVV10 is typically 20 to 30% too narrow, by our tests."], "caution": "Some of these results are doubtful; see the notes after them.", "values": {"host_band_gap_eV": 3.53, "stable_charges": [0], "transition_levels": [], "formation_energy_with_fermi_level_at_valence_band_top_eV": {"0": 0.51, "-1": 4.24}, "formation_energy_with_fermi_level_in_mid_gap_eV": 0.51, "growth_for_these_energies": {"chemical_potentials_from_elements_at_0_K_eV": {"C": 0.0}, "in_equilibrium_with": ["the phases into which the crystal would decompose, in its place", "elemental C", "solid (NH₄)₄(CO₃)(HCO₃)₂·H₂O from the Materials Project", "solid H₂O from the Materials Project", "solid NH₄HCO₃ from the Materials Project"]}}, "structure": {"cell": {"a": 8.299, "b": 7.274, "c": 10.585, "beta": 93.49}, "sites": [["N", "4g", 0.3508, 0.131, 0.1302], ["H", "4g", 0.0816, 0.2535, 0.5337], ["H", "4g", 0.1197, 0.1005, 0.6403], ["H", "4g", 0.2014, 0.071, 0.9725], ["H", "4g", 0.3559, 0.3565, 0.5916], ["H", "4g", 0.3853, 0.2082, 0.8222], ["Cd", "2e", 0, 0.5786, 0.25], ["C", "4g", 0.2555, 0.3874, 0.3465], ["C", "4g", 0.3155, 0.1327, 0.0033], ["C", "4g", 0.4042, 0.2921, 0.3996], ["C", "4g", 0.4191, 0.2116, 0.9226], ["C", "4g", 0.4377, 0.2908, 0.5297], ["C", "4g", 0.488, 0.2137, 0.1806], ["O", "4g", 0.0405, 0.1951, 0.6095], ["O", "4g", 0.1315, 0.388, 0.41], ["O", "4g", 0.253, 0.0512, 0.2042], ["O", "4g", 0.2604, 0.4717, 0.2428]], "relaxed_in": "r²SCAN+rVV10", "starting_structure": "a measured one from the Crystallography Open Database"}, "ground_state": {"method": "r²SCAN+rVV10", "program": "our DFT code", "energy_above_hull_meV_per_atom": 294, "magnetic_order": "none"}, "notes_on_the_results": {"notes": ["Aligned by the mean electrostatic potential, HSE06's valence-band top lies 0.46 eV below r²SCAN+rVV10's, and its conduction-band bottom 0.39 eV above r²SCAN+rVV10's, whose gap is 2.68 eV with the supercell's settings. Unless it is said below, a deep level stays put while those edges move, so its depth changes by that edge's shift.", "The defect is neutral at every Fermi level, with no level in the gap. No negative state was found to be stable in the gap (though the crossing (0/−1) lies only 0.20 eV inside the conduction band).", "At a charge of 0, one H atom nearby moves 1.9 Å, into the empty site, and then has 1 C at 1.10 Å, while 2 other H atoms move 1.0 to 1.3 Å, and 3 atoms have between them formed 1 C–H bond of 1.10 Å and 1 C–C bond of 1.49 Å.", "By these energies the crystal can't form from H₂, N₂ and O₂ at 1000 K and 1 bar (−0.71 eV for H, −1.03 eV for N and −1.10 eV for O), so, of the growths that its competing phases allow, the one that needs the least of those gases is taken, whether or not it is the best. These energies put the crystal 294 meV per atom above its competing phases of other formulas, so it is taken as level with them, which narrows the chemical potentials' range or fixes them.", "It didn't settle on every site, so a lower one may have been missed.", "With the Fermi level at the valence-band top, the formation energy is 9.96 eV at a charge of −2. By these runs that charge is never stable, and in a larger cell the defect may not keep it.", "No growth is in equilibrium with so unstable a crystal. Its own atoms' chemical potentials are on average 0.29 eV higher than those that are used, and one element's may be many times that, which would shift the formation energies, but not the levels.", "At a charge of −1, where it isn't stable, the last carriers may be the band's own, which only so small a cell holds near the defect. Only the nearest neighbours are listed, so longer bonds may be left out. HSE06 often makes so wide a gap too narrow, by a few tenths of an eV or, in the widest, by over 2 eV, so levels may lie further from one edge or both than is given, and one just inside the true gap may be missed. The edges' error also passes into the formation energies of charged states, and of those with a shallow or localised carrier.", "The remaining notes are on the crystal's structure and ground state.", "Its volume ends 6% smaller than in the measured structure from which it began. The calculation leaves out thermal and zero-point expansion."], "on_the_method": {"known_error": "This sort of defect wasn't checked systematically, but donors' levels deeper than 0.1 eV were 0.4 eV from measured ones on average, and anion vacancies' 0.6 eV; formation energies were 0.5 eV off for Schottky and Frenkel pairs, nearly all in halides, and a like calculation of neutral oxygen vacancies was 0.8 eV off."}}, "run_times": {"this_property": ["Our DFT code, r²SCAN single point, 2 runs (66 atoms): 14 s (18 k-points) and 15 s (75 k-points) on 16 vCPUs (AMD EPYC).", "Our DFT code, r²SCAN single point with band energies, 4 runs (66 atoms): from 11 s (18 k-points, bands at 10 k-points) to 20 s (18 k-points, bands at 46 k-points) on 16 vCPUs, summing to 62 s.", "Our DFT code, HSE06 single point with band energies (66 atoms, 18 k-points, bands at 3 k-points): 5.5 min on 32 vCPUs (Intel Xeon).", "Our DFT code, r²SCAN DFPT Γ-point phonons, permittivity and Born charges with their ground state (66 atoms, 24 k-points, further k-points of its own for the field's response): 4.6 min on 16 vCPUs (Intel Xeon).", "pydefect, finite-size charge corrections, 11 runs: 2 to 4 s each on 4 vCPUs, summing to 31 s.", "Its runs, timed or not, include those on the perfect crystal, and any on an element, but not those behind its hull of competing phases."]}}